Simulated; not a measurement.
{"step": "Rh(cod)(Cp)* → Rh(cyclo[CH2CH2CHCHCH2CHCHCH])(Cp)* + H*", "covered_by": "O*, 12 in the cell, or 7.6 a nm²", "abbreviations": {"cod": "1,5-cyclooctadiene, C8H12", "Cp": "cyclopentadienyl, C5H5"}, "face": "Rh(111)", "about": "Part of a network of reactions for the thermal atomic layer deposition of Rh on itself. The slab was cut from the crystal at rev-vdW-DF2's lattice (a = 3.811 Å), and is 6.6 Å thick, with its lowest 50% of atoms held. In rev-vdW-DF2's tests of this slab with Cl, CO and an adatom, a finer k-mesh than the energies' moved an energy of adsorption by up to 0.01 eV (0.6%), a wider cell (where the site was the same) by 0.04 eV (2.1%), and more held layers by 0.06 eV (3.0%), where the percentages are of those energies' mean size. The clean slab has no moment in rev-vdW-DF2, but r²SCAN+rVV10 has a magnetic state that is 3 meV an atom lower, which isn't used.", "method": "Plane-wave PAW DFT in our DFT code. rev-vdW-DF2 made the structures and vibrations, from starts that learned potentials proposed, and r²SCAN+rVV10, optB88-vdW and RPBE are single points on those structures. optB88-vdW is close kin to rev-vdW-DF2, so their agreement shows little. RPBE has no dispersion, so it binds large fragments too weakly, to the slab and to each other. A star marks what is adsorbed. Energies are electronic, with no zero-point energy unless they say so. PET-MAD ran with D3 dispersion. The slab is Rh100, with its lowest 50 atoms held, in a cell of 1.57 nm² by 27.5 Å, with a dipole correction. Its k-mesh is 2×2 shifted for structures and 3×3 for energies, which are extrapolated from a Gaussian smearing of 0.2 eV. Each energy had a search for lower electronic states. rev-vdW-DF2's also tested for a magnet, and the other methods have spin only where it found one. In a bond or a structure the slab's atoms are marked (s) and the layer's (l), and z is from the slab's highest atom under the layer alone. Atoms count as bonded within 1.22 times the sum of their covalent radii plus 0.1 Å, and hollows of different stacking aren't told apart. Wavenumbers are with the slab held still, so by the reduced mass the stretch of a bond to one of its atoms is too low, by up to about half where that atom is much the lighter. The layer is held still too, so the stretch of a heavy atom's bond to one of its light atoms can be several times too low. The layer's copies are spectators, and whatever the equation names is added to them. Every structure has that same count, which stay whole on the slab but are arranged anew, and its energy is taken against the layer alone, as its own search arranged it, which needn't be the lowest way. What is added can squeeze the spectators into the rest of a small cell, which can cost more than on a wide face at this coverage. Only a metal atom that is added, bare or in a complex, may bond to spectators, and not if one of its ligands is their like. Any other bond to one counts as another species, and so as another step. Whether such a layer would form, or last at a process's temperature, isn't tested here. Each reactant and product is at its lowest found, in a cell of its own with the whole layer. But Rh(cod)(Cp)* was sought by landing the free molecule, so a lower form may lie behind a barrier. A path may pass through such a form, and the values still count from the given one.", "the_layer_alone_in_rev-vdW-DF2": {"copies_by_their_bonds": {"O to 3 Rh": 12}}, "search": "The learned potential PET-MAD began 18 scans and 40 guesses with the bonds half made, tried tops in 64 further arrangements of the spectators, and refined the lowest. DFT tried 3 of its lowest paths, and a lower one may exist. Moves between sites, of the spectators too, are taken to be faster than the step.", "known_errors": ["Against 15 barriers of small molecules on Ru, Rh, Ir and NiAl, derived from measurements (three are those of functionals that match molecular beams, one of them RPBE), the mean absolute error was 0.41 eV (46% of the mean size) in rev-vdW-DF2, 0.50 (55%) in r²SCAN+rVV10, 0.35 (39%) in optB88-vdW and 0.16 (18%) in RPBE. On average rev-vdW-DF2 put the 7 from the gas 0.56 eV (77%) too low, the 5 splittings on the surface 0.29 eV (31%) too low and the 3 recombinations 0.28 eV (22%) too high. In rev-vdW-DF2, 29 differences between them of over 0.2 eV (0.87 on average) were 58% off, and 86% had the right sign. So rev-vdW-DF2 missed our pass mark (0.2 eV and 25%, with differences under 50% off and 85% right in sign). RPBE met it. Trends between faces are barely tested. No measured case had a halogen, a precursor or a large ligand, or was on Mo or a silicide.", "In all 26 whole reactions that were checked against tabulated enthalpies (of metal halides, carbonyls and RuO₄), all four methods put the way from the gaseous precursor to the film too far uphill, by a mean 1.6 to 1.9 eV a molecule (47% to 57% of the mean size). Their spread doesn't show this error, and how it's shared among the steps is unknown.", "That check is of clean faces. Among spectators only two values were checked, water's binding among O on Ru and CO's barrier to burning among O on Rh (with 0.44 of a layer, against the measured 0.5), and the mean absolute error was 0.18 eV (20% of the mean size) in rev-vdW-DF2, 0.33 (37%) in r²SCAN+rVV10, 0.18 (21%) in optB88-vdW and 0.27 (30%) in RPBE. These are too few for a pass.", "A lower arrangement may exist. A fragment that is no step's reactant has seldom had such a start.", "Of 161 random states and tops on covered faces, a search twice as long from another seed found one lower by over 0.1 eV for 29 (18%), by 1.12 eV at most, and only a higher one for 25. It found one for 1 of the 2 that had none.", "In 14 random cases with no spin in the narrower cells, VASP's r²SCAN+rVV10 gave the saddles' heights over their two ends within 0.008 eV of this program's on average (1.0% of their mean size), and 0.04 eV at worst."], "outcome": "The top is a saddle that was converged on DFT's forces, with a negative curvature along its mode. DFT relaxations from its two sides gave the structures before and after it. Those could stop at 0.05 eV/Å, so either may be a shelf and no true minimum.", "top_above_the_reactants_eV": {"covered": {"rev-vdW-DF2": 0.85, "r²SCAN+rVV10": 0.93, "optB88-vdW": 0.89, "RPBE": 0.67, "range": "0.26 eV, 31% of their mean size (0.08 eV without RPBE)"}, "clean": {"rev-vdW-DF2": 0.83, "r²SCAN+rVV10": 0.88, "optB88-vdW": 0.77, "RPBE": 0.9}}, "top_above_the_free_molecule_eV": {"covered": {"rev-vdW-DF2": -0.54, "r²SCAN+rVV10": -0.75, "optB88-vdW": -0.71, "RPBE": 0.92, "range": "1.67 eV, 229% of their mean size (0.21 eV without RPBE)", "signs": "differ, but only by RPBE's"}, "clean": {"rev-vdW-DF2": -0.71, "r²SCAN+rVV10": -1.05, "optB88-vdW": -0.73, "RPBE": 1.08}}, "rise_of_the_top_from_the_clean_face_eV": {"rev-vdW-DF2": 0.17, "r²SCAN+rVV10": 0.3, "optB88-vdW": 0.03, "RPBE": -0.16, "range": "0.46 eV, 279% of their mean size (0.27 eV without RPBE)", "signs": "differ, but only by RPBE's"}, "rates": {"about": "By transition-state theory, at kT/h over the highest in free energy of the top and the two sides, with no tunnelling, diffusion or count of equivalent paths. Where two fragments meet, a constant is per site, and is to be multiplied by both coverages. The adsorbate's atoms vibrate harmonically on a rigid slab, with imaginary modes and those under 50 cm⁻¹ raised to that, which understates the entropy of what is loosely bound. They leave out the layer's own vibrations and the entropy of its arrangements. The products apart have no energy here, so no rise to them is counted.", "°C": [200, 300, 400], "forward": {"rev-vdW-DF2_zero_point_change_to_the_top_eV": -0.13, "rev-vdW-DF2_prefactor_over_the_top_at_300_°C_per_s": "3.2e+13", "log10_rate_constant_per_s": {"rev-vdW-DF2": [5.8, 7.2, 8.2], "r²SCAN+rVV10": [4.9, 6.5, 7.6], "optB88-vdW": [5.4, 6.9, 7.9], "RPBE": [7.7, 8.8, 9.6], "range": [2.8, 2.3, 2.0], "range_without_RPBE": [0.9, 0.7, 0.6]}}, "from_the_gas": {"about": "Of an ideal gas that is trapped at every collision, and then either leaves or takes this step, on 15 sites a nm². It assumes a free way to where the path begins, which may be a ready hole in the layer, so the real chance may be orders of magnitude lower.", "collisions_per_site_and_s_at_10_Pa": [4900.0, 4400.0, 4100.0], "log10_chance_per_collision_if_the_way_in_is_free": {"rev-vdW-DF2": [0.0, 0.0, -0.2], "r²SCAN+rVV10": [0.0, 0.0, 0.0], "optB88-vdW": [0.0, 0.0, 0.0], "RPBE": [-13.6, -11.9, -10.6], "range": [13.6, 11.9, 10.6], "range_without_RPBE": [0.0, 0.0, 0.2]}}}, "in_rev-vdW-DF2": {"apart": {"Rh(cod)(Cp)*": "C to 1 Rh"}, "along_the_path": {"before": {"eV_against_the_top_on_the_structures_mesh": -0.36, "parting_C19–H21_Å": 1.18, "bonded": "H to 1 Rh"}, "top": {"eV_against_the_top_on_the_structures_mesh": 0.0, "parting_C19–H21_Å": 1.6, "bonded": "H to 1 Rh"}, "after": {"eV_against_the_top_on_the_structures_mesh": -0.37, "parting_C19–H21_Å": 2.67, "bonded": "H to 3 Rh"}}, "at_the_top": {"bonds_to_the_slab_Å": {"H21–Rh(s)": [1.71]}, "own_bonds_Å": {"Rh1–C2": 2.11, "Rh1–C4": 2.18, "C2–C4": 1.42, "C4–C6": 1.52, "C6–C9": 1.53, "Rh1–C12": 2.17, "C9–C12": 1.51, "Rh1–C14": 2.22, "C12–C14": 1.41, "C14–C16": 1.51, "C2–C19": 1.44, "C16–C19": 1.52, "Rh1–C22": 2.23, "Rh1–C24": 2.22, "C22–C24": 1.43, "Rh1–C26": 2.19, "C24–C26": 1.44, "Rh1–C28": 2.27, "C26–C28": 1.44, "Rh1–C30": 2.27, "C22–C30": 1.44, "C28–C30": 1.42}, "bader_charge_e": 0.63, "bader_charges_e": {"Rh1": 0.52, "C2": -0.09, "C4": -0.06, "C6": 0.06, "C9": 0.06, "C12": -0.07, "C14": -0.09, "C16": 0.06, "C19": -0.06, "C22": -0.09, "C24": -0.08, "C26": -0.09, "C28": -0.07, "C30": -0.09}, "work_function_eV": {"the_layer_alone": 6.37, "with_it": 4.29}, "wavenumbers_cm-1": "734i 22 23 35 44 44 58 87 113 146 165 214 238 283 305 320 330 339 347 357 423 474 488 545 561 576 598 668 686 780 789 793 802 809 813 827 845 856 872 889 895 914 933 943 957 979 984 1001 1002 1030 1039 1045 1067 1101 1117 1134 1172 1201 1215 1229 1247 1255 1295 1319 1330 1335 1340 1355 1369 1396 1416 1417 1425 1433 1462 1470 1476 2903 2960 2973 2986 3005 3021 3025 3033 3039 3046 3062 3118 3128 3136 3151 3159", "to_the_nearest_spectators_Å": ["H3–O(l) 2.42", "H8–O(l) 2.44", "H20–O(l) 2.49"], "structure_Å": "Rh1 0.00 0.00 4.88; C2 0.68 -0.04 2.88; H3 0.16 0.76 2.33; C4 1.79 0.33 3.69; H5 2.03 1.39 3.64; C6 2.95 -0.59 4.05; H7 3.88 0.00 4.03; H8 3.08 -1.35 3.27; C9 2.76 -1.23 5.43; H10 3.13 -0.53 6.20; H11 3.36 -2.15 5.53; C12 1.31 -1.51 5.74; H13 1.07 -1.57 6.81; C14 0.40 -2.19 4.90; H15 -0.49 -2.64 5.35; C16 0.66 -2.57 3.46; H17 0.07 -3.45 3.18; H18 1.71 -2.79 3.24; C19 0.14 -1.36 2.70; H20 -0.93 -1.39 2.46; H21 0.42 -1.89 1.22; C22 -0.91 0.77 6.77; H23 -0.62 0.42 7.76; C24 -0.30 1.86 6.07; H25 0.51 2.48 6.42; C26 -0.97 1.96 4.80; H27 -0.75 2.68 4.01; C28 -2.03 1.00 4.76; H29 -2.73 0.84 3.93; C30 -1.98 0.25 5.97; H31 -2.64 -0.57 6.24; Rh(s) 0.84 -0.98 -0.17; O(l) -0.50 2.77 1.17; O(l) 3.49 -2.59 1.21; O(l) -3.04 -1.69 1.16"}}, "notes": ["In RPBE the reactant lies above the free molecule at this structure, so barriers and rates from that state mean little there."], "doubts": ["The barrier to getting through the layer from the gas has no estimate here, and may be what limits this step."], "run_times": ["a search for a fragment's layers with the learned potential PET-MAD (133 atoms): 1,316 s on 16 vCPUs (AMD EPYC).", "anneals by molecular dynamics, and relaxations with a learned potential, and not DFT (112 atoms): 91 s on one shared H100.", "relaxations with a learned potential, and not DFT (112 atoms): 1 s on one shared H100.", "rev-vdW-DF2 relaxation of a slab in our DFT code, 5 runs (112 atoms): 83 to 484 s each on 16 vCPUs (AMD EPYC, Intel Xeon).", "rev-vdW-DF2 single point on a slab in our DFT code, with a search for lower electronic states, 4 runs (112 to 143 atoms): 72 to 2,002 s each on 16 vCPUs (AMD EPYC, Intel Xeon).", "a search for a fragment's poses with the learned potential PET-MAD (131 atoms): 1,422 s on 16 vCPUs (AMD EPYC).", "a search for a step's saddles with the learned potential PET-MAD, 2 runs (131 to 143 atoms): 2,644 to 3,098 s each on 16 vCPUs (AMD EPYC).", "a search for a fragment's poses among spectators with the learned potential PET-MAD (143 atoms): 361 s on 16 vCPUs (AMD EPYC).", "rev-vdW-DF2 search for a saddle and its ends in our DFT code, with the learned potential PET-MAD choosing the steps (143 atoms): 4,372 s on 16 vCPUs (Intel Xeon).", "r²SCAN+rVV10 single point on a slab in our DFT code, with a search for lower electronic states, 2 runs (112 to 143 atoms): 408 to 1,008 s each on 16 vCPUs (AMD EPYC, Intel Xeon).", "optB88-vdW single point on a slab in our DFT code, with a search for lower electronic states, 2 runs (112 to 143 atoms): 104 to 216 s each on 16 vCPUs (AMD EPYC).", "RPBE single point on a slab in our DFT code, with a search for lower electronic states, 2 runs (112 to 143 atoms): 100 to 179 s each on 16 vCPUs (AMD EPYC).", "rev-vdW-DF2 force constants of an adsorbate by finite differences in our DFT code, 6 runs (143 atoms): 1,466 to 3,660 s each on 16 vCPUs (AMD EPYC, Intel Xeon)."]}